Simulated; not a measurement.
{"formula": "Sr8PtSi2O14", "space_group": "C2", "property": "point defect", "of": {"defect": "Pt vacancy"}, "method": {"name": "r²SCAN supercell at one k-point, searched from several starting structures in PBEsol, corrected for its size, and set against HSE06's band edges", "program": "VASP 6.6.1, with our DFT code for the band edges and the permittivity, and pydefect 0.10.1 for the correction", "known_error": "This sort of defect wasn't checked systematically, but donors' levels deeper than 0.1 eV were 0.4 eV from measured ones on average, and anion vacancies' 0.6 eV; formation energies were 0.5 eV off for Schottky and Frenkel pairs, nearly all in halides, and a like calculation of neutral oxygen vacancies was 0.8 eV off."}, "notes": ["The remaining notes are on the crystal's structure and ground state.", "In our tests on compounds of Rh, Ir, Pd, Pt or Au with oxygen or a halogen, the gap in r²SCAN was typically 30 to 50% narrower than HSE06's, which may itself be too wide."], "values": {"host_band_gap_eV": 4.03, "stable_charges": [0, -2, -4], "further_charges_may_be_stable": true, "transition_levels": [{"charges": "0/-2", "above_valence_band_eV": 1.46, "below_conduction_band_eV": 2.57}, {"charges": "-2/-4", "above_valence_band_eV": 1.97, "below_conduction_band_eV": 2.06}], "formation_energy_with_fermi_level_at_valence_band_top_eV": {"+2": 3.63, "0": 3.6, "-1": 5.07, "-2": 6.53, "-3": 8.6, "-4": 10.47}, "formation_energy_with_fermi_level_in_mid_gap_eV": 2.41, "growth_for_these_energies": {"favours_the_defect": "most", "chemical_potentials_from_elements_at_0_K_eV": {"Pt": -1.37}, "in_equilibrium_with": ["O₂ gas at 1000 K and 1 bar", "solid Sr₄PtO₆ from the Materials Project", "solid SrO from the Materials Project"]}, "opposite_growth": {"chemical_potentials_from_elements_at_0_K_eV": {"Pt": 0.0}, "in_equilibrium_with": ["elemental Pt"], "adds_to_formation_energy_eV": 1.37}, "capture_of_a_carrier": {"charge_before": -3, "captures": "hole", "zero_phonon_line_eV": 2.07, "relaxation_energy_eV": null, "mean_phonon_energy_meV": null, "huang_rhys_factor": null, "classical_barrier_to_nonradiative_capture_eV": null, "emission_peak_if_radiative_eV": null, "emission_width_at_300_K_eV": null}}, "structure": {"cell": {"a": 18.93, "b": 5.729, "c": 7.183, "beta": 110.54}, "sites": [["Sr", "4c", 0.0225, 0, 0.8007], ["Sr", "4c", 0.0924, 0.4808, 0.4596], ["Sr", "4c", 0.167, 0.5014, 0.9956], ["Sr", "4c", 0.1852, 0.9958, 0.292], ["Pt", "2a", 0, 0.5003, 0], ["Si", "4c", 0.1712, 0.9787, 0.7063], ["O", "4c", 0.0383, 0.5033, 0.7598], ["O", "4c", 0.0802, 0.261, 0.1414], ["O", "4c", 0.0799, 0.7381, 0.1406], ["O", "4c", 0.0874, 0.0205, 0.541], ["O", "4c", 0.1737, 0.0283, 0.9315], ["O", "4c", 0.1974, 0.7086, 0.6965], ["O", "4c", 0.2302, 0.1551, 0.6565]], "relaxed_in": "r²SCAN", "starting_structure": "a calculated one from the Materials Project"}, "ground_state": {"method": "r²SCAN", "program": "our DFT code", "energy_above_hull_meV_per_atom": 3, "magnetic_order": "none"}, "notes_on_the_results": {"notes": ["Charges from +2 to −4 were calculated, in a supercell of 100 atoms whose images lie 10.1 Å apart. There, at one mean-value k-point, away from Γ, VASP relaxed a range of defect structures with PBEsol, and then, with r²SCAN, the best at each charge that the defect held. A relaxation stops, often at its first step in the second functional, once it is predicted to gain under 4 meV more in the first or 8 meV in the second, and that gain is counted. One that runs out of steps may have up to 50 meV left. The size correction (after Kumagai and Oba) uses a static permittivity of 12.1 to 19.3 by axis.", "Aligned by the mean electrostatic potential, HSE06's valence-band top lies 0.89 eV below r²SCAN's, and its conduction-band bottom 0.47 eV above r²SCAN's, whose gap is 2.67 eV with the supercell's settings. These values leave out spin–orbit coupling, which narrows the ground state's gap by 0.10 eV. Unless it is said below, a deep level stays put while those edges move, so its depth changes by that edge's shift.", "The level (0/−2) takes more than one electron at once, but there the charge −1 lies 0.01 eV higher, so near that a negative U isn't shown. The level (−2/−4) takes more than one electron at once (negative U), and there the charge −3 lies 0.10 eV higher. No positive state was found to be stable in the gap (though the crossing (+2/0) lies only 0.02 eV inside the valence band).", "At a charge of −4, its 6 nearest O (at first 2.02 to 2.09 Å away) move by 0.1 to 0.4 Å outwards. At a charge of −2, its 6 nearest O (at first 2.02 to 2.09 Å away) move by 0.1 to 0.5 Å outwards, and two O have formed a bond of 1.50 Å. At a charge of 0, its 6 nearest O (at first 2.02 to 2.09 Å away) move by up to 0.5 Å outwards and 0.1 Å inwards, and 4 atoms have between them formed 2 O–O bonds of 1.51 Å.", "At a charge of +2 it or the atoms near it can rearrange, but the best such structure that was found misses being stable by 0.03 eV where it comes nearest: one O atom nearby moves 1.7 Å towards the site, and then has 2 O at 1.47 Å, and 5 atoms have between them formed 3 O–O bonds of 1.46 to 1.52 Å.", "These energies put the crystal 3 meV per atom above its competing phases of other formulas, which is within the functional's error, so it is taken as level with them, which narrows the chemical potentials' range or fixes them.", "At a charge of −3 the defect can capture a hole from the valence-band top, which frees 2.07 eV. The energy that the atoms then give to phonons is uncertain, since before they move the captured carrier may lie partly in a band, so it isn't given, and nor is what follows from it. Any error in HSE06's gap passes into these energies. This capture is at the level (−2/−3), 2.07 eV above the valence-band top and 1.96 eV below the conduction-band bottom. That isn't among the levels above, since the state at a charge of −3 misses being stable by 0.10 eV where it comes nearest. In that state, with one unpaired electron and 90% of the atoms' spin on two O, its 6 nearest O (at first 2.02 to 2.09 Å away) move by up to 0.4 Å outwards. The hole is taken from its band's edge, though by this method it first traps itself in this crystal, by 0.72 eV, which would lower the zero-phonon line by as much.", "At a charge of 0, −1 and −2 at least one starting structure didn't settle, or rearranged the whole cell, and is left out. At a charge of −2 or above, the vacancy's holes can bond the anions around it in many ways. So further starting structures brought those anions together, or moved one towards the empty site. The most promising new structures, if any, were also relaxed in r²SCAN, and count where it finds them clearly lower. A still lower one isn't ruled out. Its structures include those of a second search, for the crystal's doping limits, which chooses its own starting structures and charges. That search found the best at a charge of −3. Each of those new best structures, as PBEsol had it, was also relaxed at the charges beside its own, which gave no clearly lower state in which the defect holds its charge. Such a structure was kept in place of the first search's only if r²SCAN put it over 0.05 eV lower, both with and without the size correction and the band edges' moves.", "O₂ is taken as no richer than at 1000 K and 1 bar, and all else is at 0 K. With the Fermi level less than 1.41 eV below the conduction-band bottom its energy is below zero, so it would form until it had pushed the Fermi level back.", "The size correction reaches 2.6 eV, so the energy at a charge of −3 and −4 is less sure. Only the nearest neighbours are listed, so longer bonds may be left out. In such a compound of Pt, HSE06's gap may be too wide as well as too narrow, and the levels' depths err with it. The edges' error also passes into the formation energies of charged states, and of those with a shallow or localised carrier."]}, "run_times": {"this_property": ["Our DFT code, r²SCAN single point (25 atoms, 24 k-points): 17 s on 4 vCPUs (AMD EPYC).", "Our DFT code, HSE06 single point with band energies (25 atoms, 36 k-points, bands at 3 k-points): 3.5 min on 16 vCPUs (AMD EPYC).", "Our DFT code, r²SCAN single point with band energies (25 atoms, 48 k-points, bands at 4 k-points): 38 s on 4 vCPUs (AMD EPYC).", "Our DFT code, r²SCAN DFPT Γ-point phonons, permittivity and Born charges with their ground state (25 atoms, 48 k-points, further k-points of its own for the field's response): 2.1 min on 16 vCPUs (AMD EPYC).", "pydefect, finite-size charge corrections, 39 runs: 2 to 5 s each on 4 vCPUs, summing to 95 s.", "A calculation may also rest on runs that weren't added for it.", "Its runs, timed or not, include those on the perfect crystal, and any on an element, but not those behind its hull of competing phases."]}}